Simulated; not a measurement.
{"formula": "Mg30ZnNiO32", "space_group": "P4/mmm", "property": "magnetic ground state among collinear orders", "method": {"name": "r²SCAN+U (U = 2.4 eV on Ni)", "program": "dft", "known_error": "On oxides and halides with a U in our tests, it told rightly whether a magnet has a net moment or is an antiferromagnet in 158 of 184, missed measured ordered moments by 0.3 μB on average, and gave an order to 10 of 11 that really have none. Its competing phases and elements may have used any of our builds. Put on one zero, their energies agreed within 0.13 meV per atom in nine of ten, but about one magnetic run in fifty ended in another state."}, "notes": ["The moments are spins alone, and a site's is that within a sphere whose radius is about 0.4 of its atom's shortest bond.", "A label such as O2 counts that element's sites, in the structure's order.", "In our tests on oxides of divalent Mn or Ni, the gap in r²SCAN with a U was mostly too narrow, by up to 1.8 eV."], "caution": "Some of these results are doubtful; see the notes after them.", "structure": {"cell": {"a": 8.41, "c": 8.413}, "sites": [["Mg", "1a", 0, 0, 0], ["Mg", "1b", 0, 0, 0.5], ["Mg", "2e", 0, 0.5, 0.5], ["Mg", "2f", 0, 0.5, 0], ["Mg", "4j", 0.2502, 0.2502, 0], ["Mg", "4k", 0.2506, 0.2506, 0.5], ["Mg", "8s", 0.2502, 0, 0.2501], ["Mg", "8t", 0.2507, 0.5, 0.2505], ["Zn", "1c", 0.5, 0.5, 0], ["Ni", "1d", 0.5, 0.5, 0.5], ["O", "2g", 0, 0, 0.2501], ["O", "2h", 0.5, 0.5, 0.2517], ["O", "4i", 0, 0.5, 0.2503], ["O", "4l", 0.2499, 0, 0], ["O", "4m", 0.2501, 0, 0.5], ["O", "4n", 0.2475, 0.5, 0], ["O", "4o", 0.2487, 0.5, 0.5], ["O", "8r", 0.2504, 0.2504, 0.25]], "relaxed_in": "r²SCAN+U (U = 2.4 eV on Ni)", "starting_structure": "a calculated one from the Materials Project"}, "values": {"magnetic_order": "ferromagnetic", "kind_of_order_is_decided_in_this_method": false, "net_moment_μB_per_formula_unit": 2.0, "magnetisation_T": 0.039, "site_moments_μB": {"Ni": 1.69, "O2": 0.04, "O7": 0.04}, "list_of_orders": [{"order": "spins opposed in 1/3 of the Ni–Ni pairs at 8.41 Å", "energy_meV_per_magnetic_atom": 0.0}, {"order": "spins opposed in 2/3 of the Ni–Ni pairs at 8.41 Å", "energy_meV_per_magnetic_atom": 0.0}, {"order": "parallel spins", "energy_meV_per_magnetic_atom": 0}, {"order": "spins opposed in all of the Ni–Ni pairs at 8.41 Å", "energy_meV_per_magnetic_atom": 0.1}]}, "ground_state": {"method": "r²SCAN+U", "program": "dft", "energy_above_hull_meV_per_atom": 3}, "notes_on_the_results": {"notes": ["By their coarse meshes of k-points, the list's energies can be several meV off.", "The magnetic order is undecided, since the lowest states are too close to rank with confidence. One of them has opposed spins and no net moment, and the values are for another. The spins lie 8.4 Å or more apart and hardly couple, so they would be paramagnetic at all but the lowest temperatures.", "This is the lowest state found from seven collinear starts. The list's distances and energies, per Ni, are from rougher runs with fewer k-points, on the structure relaxed from parallel spins. With the full k-points, and relaxed only where that promised a gain, the best other state lies within 0.1 meV per Ni of it. In the rougher runs, an opposed order at +0.1 meV per Ni has a gap in r²SCAN+U that is 0.23 eV wider than parallel spins'. The list leaves out the state without moments, which lies at +2550."]}}